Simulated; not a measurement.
{"formula": "ZnCl2", "space_group": "P2_1/c", "property": "orbital make-up of the electronic states", "method": {"name": "r²SCAN+rVV10, with Löwdin's projections of the states", "program": "our DFT code", "known_error": "In our tests on 61 crystals, our DFT code and VASP agreed within 0.05 eV on a centre and 1 point on a share nine times in ten, but another choice of orbitals often changes a share by 10 to 60% of itself, and typically moves a centre by 0.1 eV, or by 0.3 for an early metal's d and 0.7 for a metal's p."}, "notes": ["Our DFT code projects the states on free atoms' orbitals, made orthogonal by Löwdin's method, and our own script averages over energy, so counts and shares are approximate.", "A shell's centre is the mean energy of the middle 80% of its filled states, over all its element's atoms, and its marks are the means around their 10% and 90% points. Its count includes its share of the bonds, so a formally empty shell has one too.", "In our tests against measurement (in arXiv:1505.05245 and arXiv:2007.11150), r²SCAN put the d states of Zn and Cd 1.6 to 3.2 eV too high.", "Energies are from the valence-band top, and states are counted down to −17 eV. A shell may have gaps between its marks, so its centre is a mean and needn't be a level. Weight in a distant band can pull a mark far out, and the centre too.", "The shares of the highest filled and the lowest empty state are means over any states that are degenerate with them. Those within 0.3 eV can differ, since a flatter band nearby can outweigh that state.", "The remaining notes are on the crystal's structure and ground state.", "The gap of a halide in r²SCAN+rVV10 is typically 25 to 35% too narrow, by our tests."], "caution": "Some of these results are doubtful; see the notes after them.", "structure": {"cell": {"a": 6.449, "b": 11.085, "c": 13.63, "beta": 117.97}, "sites": [["Zn", "4e", 0.142, -0.0007, 0.311], ["Zn", "4e", 0.2668, 0.6736, 0.4321], ["Zn", "4e", 0.3554, 0.6639, 0.1855], ["Cl", "4e", 0.0247, 0.6638, 0.8733], ["Cl", "4e", 0.0377, 0.1667, 0.3744], ["Cl", "4e", 0.0454, 0.5026, 0.3774], ["Cl", "4e", 0.4551, 0.6688, 0.6211], ["Cl", "4e", 0.4564, 0.1697, 0.1258], ["Cl", "4e", 0.4638, 0.0036, 0.6246]], "relaxed_in": "r²SCAN+rVV10", "starting_structure": "a calculated one from the Materials Project"}, "values": {"filled_shells": {"Zn 3d": {"electrons_per_atom": 10.0, "centre_eV": -4.98, "lower_mark_eV": -5.4, "upper_mark_eV": -3.5}, "Cl 3p": {"electrons_per_atom": 5.6, "centre_eV": -1.62, "lower_mark_eV": -4.4, "upper_mark_eV": -0.4}}, "shares_within_0.3_eV_of_the_valence_band_top_percent": {"Cl 3p": 93, "Zn 3d": 6, "the rest": 1}, "shares_within_0.3_eV_of_the_conduction_band_bottom_percent": {"Cl 3p": 17, "the rest": 83}, "shares_of_the_highest_filled_state_percent": {"Cl 3p": 92, "Zn 3d": 7}, "shares_of_the_lowest_empty_state_percent": {"Cl 3p": 15, "the rest": 85}}, "ground_state": {"method": "r²SCAN+rVV10", "program": "our DFT code", "energy_above_hull_meV_per_atom": 0, "magnetic_order": "none"}, "notes_on_the_results": {"notes": ["The rest of the states lies in shells that aren't named, such as most elements' outer s, or in no orbital, as between the atoms. At the conduction-band bottom it is so large that the named shells are a poor description. Most metals' empty p shells aren't projected on, so their neighbours' counts and shares take in part of that weight."]}, "run_times": {"this_property": ["Our DFT code, r²SCAN+rVV10 single point with density of states (36 atoms, 36 k-points, 225-point k-mesh for the density of states): 2.7 min on 16 vCPUs (Intel Xeon)."]}}